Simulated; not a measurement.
{"material": "amorphous Hf₄₄Si₃₅Ti₂₁ oxide", "family": "amorphous high-κ oxides", "design": {"base": "Hf", "second": "Si", "second_percent": 35, "third": "Ti", "third_percent": 21, "fourth": null, "fourth_percent": 0, "nitrogen": 0}, "nominal_atomic_percent": {"Hf": 14.67, "O": 66.67, "Si": 11.67, "Ti": 7.0}, "method": "One cell of this glass, which learned potentials quenched from the melt and DFT then relaxed. One cell's values scatter about the glass's. Springs kept the hot anions from pairing. So fast a quench leaves more disorder than a real glass has, and the composition may really crystallise or unmix. VASP then calculated the cells in r²SCAN+rVV10 at one k-point, without spin. A cell counts as relaxed if no force is over 0.15 eV/Å. A learned potential proposes how the ions follow a strain or a field, and directions in which it slides are pinned. That can leave one cell's modulus a fifth too high. The moduli are Voigt's averages, an upper bound. Neighbours are counted within 1.32 times the cation's usual distance to its three nearest anions, and their means are over the cations. The mean bond length averages each kind of bond's median. The formation energy is from the elements' crystals and molecules, whose runs had their own cutoff and k-meshes, with no correction. The electrons' responses are plain r²SCAN's. The spectrum is of independent electrons on a finer mesh, with the empty bands raised by HSE06's shift. Tauc's line is fitted where α is 30,000 to 200,000 per cm, and no gap is given where it ends well below the cells' lowest transitions. The index is at 633 nm, from ε∞ in a finite field, with that spectrum's dispersion.", "check_against_measurements": {"summary": "Against measurements on dense films and bulk glasses of oxides and oxynitrides, this method's mean error, and its root-mean-square error in a change, were: density 1% low and 5% (45 cases); Young's modulus 18% low and 21% (29 cases); index 1% high and 3% (34 cases); dielectric constant κ 3% low and 37% (76 cases); Tauc gap 13% low and 23% (31 cases, and 1 with no value). Over amorphous materials of all sorts, they were 1% high and 2% for 50 bond lengths, and 1% high and 13% for 53 coordination numbers. No formation energy or thermal conductivity was compared.", "properties": {"density": {"bar": "met", "least_change_taken_as_resolved": "12%"}, "Young's modulus": {"bar": "missed, with an error in a change of 21% (23% among films), against a bar of 11% and 64% for predicting no change", "least_change_taken_as_resolved": "26%"}, "refractive index": {"bar": "missed, with an error in a change of 4.1% among films, against a bar of 3.5% and 19% for predicting no change", "least_change_taken_as_resolved": "7%"}, "dielectric constant κ": {"bar": "missed, with an error in a change of 37% (45% among films), against a bar of 15% and 90% for predicting no change", "least_change_taken_as_resolved": "57%"}, "Tauc gap": {"bar": "missed, with an error in a change of 23%, against a bar of 9% and 39% for predicting no change", "least_change_taken_as_resolved": "26%"}, "mean bond length": {"bar": "missed, with an error in a change of 2.7% among films, against a bar of 2% and 22% for predicting no change", "least_change_taken_as_resolved": "4%"}, "mean coordination number": {"bar": "missed, with an error in a change of 13% (15% among films), against a bar of 10% and 69% for predicting no change", "least_change_taken_as_resolved": "17%"}}}, "atoms_in_the_cell": {"Hf": 14, "O": 64, "Si": 11, "Ti": 7}, "density_g_per_cm3": 5.762, "youngs_modulus_gpa": 89.88, "mean_coordination": 5.406, "mean_bond_length_angstrom": 1.938, "formation_energy_ev_per_atom": -3.322, "bulk_modulus_gpa": 80.891, "shear_modulus_gpa": 34.18, "failures": [], "structure_from_the_learned_potential": {"cubic_cell_side_angstrom": 10.72, "positions_angstrom": {"Hf": [[4.346, 9.265, 1.54], [4.983, 9.722, 8.745], [6.096, 5.688, 5.503], [8.779, 4.011, 5.894], [0.99, 2.821, 4.142], [4.248, 3.455, 8.166], [2.241, 5.31, 10.014], [7.331, 7.655, 7.697], [1.81, 8.761, 9.726], [2.809, 2.136, 1.123], [10.46, 3.492, 8.873], [1.098, 7.03, 2.209], [1.905, 10.419, 3.34], [4.462, 5.871, 2.136]], "O": [[4.434, 2.92, 5.901], [3.233, 1.659, 7.527], [0.854, 1.956, 8.12], [5.199, 5.383, 3.856], [1.151, 3.657, 0.291], [4.608, 7.99, 3.102], [8.916, 4.7, 9.996], [10.595, 4.82, 6.811], [5.662, 0.699, 9.495], [0.033, 10.114, 3.68], [3.433, 0.32, 2.028], [6.793, 3.719, 5.593], [6.94, 7.468, 5.719], [5.971, 2.389, 3.349], [2.724, 1.477, 10.012], [2.845, 7.014, 9.058], [7.039, 9.697, 7.362], [4.196, 7.108, 5.562], [2.108, 8.856, 1.939], [2.887, 10.156, 8.319], [6.622, 6.196, 9.38], [9.682, 3.021, 1.806], [8.257, 5.53, 4.6], [7.626, 5.525, 7.222], [1.987, 3.98, 5.385], [9.479, 7.562, 6.309], [4.977, 2.089, 0.906], [7.405, 1.785, 0.58], [7.344, 1.378, 6.304], [0.469, 7.724, 0.156], [9.35, 10.525, 0.253], [0.788, 8.385, 8.076], [9.043, 10.422, 5.587], [4.82, 0.56, 5.526], [8.773, 3.315, 7.846], [1.795, 6.458, 6.631], [2.24, 4.321, 7.979], [2.748, 9.143, 4.628], [4.71, 5.26, 7.227], [6.124, 3.365, 8.725], [5.946, 10.341, 1.187], [3.707, 3.613, 2.306], [5.408, 7.278, 0.894], [8.637, 0.646, 2.955], [8.385, 8.803, 3.682], [10.436, 5.64, 1.242], [2.29, 1.268, 4.932], [9.122, 0.239, 8.192], [1.343, 1.631, 2.463], [6.572, 8.655, 9.661], [8.116, 7.152, 0.573], [9.887, 1.985, 10.105], [2.608, 6.606, 3.533], [0.782, 10.611, 9.481], [9.123, 7.328, 8.786], [9.942, 2.787, 4.906], [3.745, 4.067, 9.987], [0.986, 4.341, 2.868], [0.352, 5.607, 9.18], [5.893, 4.56, 1.485], [3.812, 9.142, 10.347], [2.666, 6.107, 1.061], [10.474, 7.106, 3.654], [5.057, 7.948, 7.758]], "Si": [[3.476, 7.762, 4.279], [5.319, 3.205, 2.115], [0.112, 4.09, 1.536], [1.512, 4.856, 6.603], [9.926, 0.429, 9.583], [6.659, 7.313, 10.587], [8.138, 0.083, 6.878], [9.158, 10.197, 3.968], [2.046, 0.908, 8.635], [6.046, 0.974, 0.313], [3.572, 1.503, 5.909]], "Ti": [[10.642, 6.979, 7.583], [6.038, 2.058, 5.18], [7.469, 4.535, 8.806], [3.712, 6.779, 7.333], [9.607, 6.526, 10.444], [8.985, 1.358, 1.29], [8.914, 7.279, 4.561]]}}, "structure_relaxed_by_dft": {"cubic_cell_side_angstrom": 10.629, "positions_angstrom": {"Hf": [[4.412, 9.23, 1.516], [5.005, 9.64, 8.588], [5.766, 5.426, 5.629], [8.743, 3.819, 5.856], [1.077, 2.85, 4.083], [4.038, 3.229, 8.34], [2.152, 5.338, 9.993], [7.293, 7.522, 7.536], [1.849, 8.745, 9.862], [2.796, 2.241, 0.976], [10.388, 3.474, 8.826], [1.035, 6.979, 2.24], [1.863, 10.409, 3.104], [4.405, 5.887, 2.165]], "O": [[4.53, 2.881, 5.776], [3.138, 1.581, 7.265], [0.755, 1.829, 7.997], [5.029, 5.281, 3.895], [1.058, 3.681, 0.291], [4.618, 7.937, 3.106], [8.842, 4.649, 9.966], [10.464, 4.679, 6.833], [5.654, 0.727, 9.322], [10.617, 10.026, 3.388], [3.38, 0.387, 1.791], [6.795, 3.686, 5.323], [6.8, 7.115, 5.581], [5.947, 2.304, 3.221], [2.875, 1.715, 9.627], [2.816, 7.026, 9.072], [7.044, 9.578, 7.183], [4.035, 7.097, 5.584], [2.133, 8.811, 1.71], [2.857, 10.022, 8.231], [6.544, 6.126, 9.303], [9.561, 2.995, 1.897], [8.675, 5.328, 4.55], [7.473, 5.344, 7.165], [2.038, 3.961, 5.419], [9.249, 7.524, 6.36], [4.963, 2.15, 0.79], [7.395, 1.859, 0.493], [7.462, 1.409, 6.22], [0.414, 7.639, 0.216], [9.293, 10.419, 0.294], [0.713, 8.387, 8.192], [9.111, 10.283, 5.504], [4.883, 0.516, 5.389], [8.661, 3.217, 7.871], [1.702, 6.377, 6.716], [2.058, 4.159, 8.075], [2.723, 9.191, 4.452], [4.401, 5.146, 7.298], [5.959, 3.322, 8.663], [5.975, 10.331, 1.143], [3.66, 3.547, 2.298], [5.309, 7.272, 0.859], [8.424, 0.627, 2.968], [8.246, 8.664, 3.661], [10.249, 5.627, 1.332], [2.395, 1.291, 4.671], [9.119, 0.165, 8.15], [1.325, 1.714, 2.321], [6.541, 8.612, 9.542], [7.987, 7.125, 0.638], [9.849, 1.972, 10.084], [2.576, 6.618, 3.522], [0.901, 10.603, 9.589], [8.977, 7.245, 8.761], [9.993, 2.632, 4.91], [3.652, 4.074, 10.1], [0.987, 4.413, 2.861], [0.301, 5.637, 9.128], [5.849, 4.593, 1.501], [3.88, 9.14, 10.236], [2.619, 6.071, 1.115], [10.464, 7.212, 3.76], [5.072, 7.824, 7.685]], "Si": [[3.443, 7.775, 4.252], [5.284, 3.204, 2.064], [0.045, 4.083, 1.582], [1.459, 4.766, 6.644], [9.903, 0.431, 9.547], [6.577, 7.272, 10.473], [8.195, 0.051, 6.786], [9.06, 10.046, 3.874], [2.028, 0.87, 8.456], [6.045, 1.033, 0.229], [3.632, 1.494, 5.71]], "Ti": [[10.53, 6.995, 7.617], [6.114, 1.974, 5.038], [7.376, 4.418, 8.775], [3.609, 6.771, 7.355], [9.458, 6.479, 10.42], [8.895, 1.335, 1.329], [8.834, 7.129, 4.572]]}}, "run_times": ["melt and quench on the learned potential PET-MAD-S 1.6 (with VASP's single points, to correct its pressure), 6 runs (96 to 102 atoms): 3,503 to 8,753 s each on 4 vCPUs (AMD EPYC, Intel Xeon).", "r²SCAN+rVV10 relaxation in VASP, 6 runs (96 to 102 atoms): 415 to 2,402 s each on 16 vCPUs (AMD EPYC, Intel Xeon).", "r²SCAN response to a field in VASP, 4 runs (102 atoms): 1,407 to 2,047 s each on 16 vCPUs (AMD EPYC).", "r²SCAN+rVV10 force constants in VASP, 4 runs (102 atoms): 532 to 1,478 s each on 16 vCPUs (AMD EPYC, Intel Xeon).", "r²SCAN+rVV10 elastic constants in VASP, 6 runs (96 to 102 atoms): 1,140 to 3,174 s each on 16 vCPUs (AMD EPYC, Intel Xeon).", "HSE06 levels in VASP, 4 runs (102 atoms): 186 to 270 s each on 16 vCPUs (AMD EPYC).", "r²SCAN optical spectrum in VASP, 4 runs (102 atoms): 571 to 1,959 s each on 16 vCPUs (AMD EPYC, Intel Xeon).", "r²SCAN response to a field in VASP (again, by damped steps, as the Born charges had missed their sum rule), 2 runs (102 atoms): 2,861 to 3,149 s each on 16 vCPUs (AMD EPYC)."]}